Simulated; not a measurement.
{"formula": "La2IrCu3", "space_group": "Fmmm", "property": "Mössbauer parameters", "of": {"nucleus": "193Ir"}, "method": {"name": "r²SCAN", "program": "dft", "known_error": "These runs use's own PAW data, which differ from the ground state's."}, "notes": ["Spin–orbit coupling is left out, which can move the gradients at and beside Ir. In our tests it moved some heavy elements' by next to nothing, and Bi's in Bi₂Se₃ by over half."], "values": {"sites": {"Ir": {"isomer_shift_mm_per_s": 1.99, "quadrupole_splitting_mm_per_s": 3.48, "Vzz_1e21_V_per_m2": 20.7, "asymmetry": 0.76, "Vzz_axis": "along a"}}}, "structure": {"cell": {"a": 7.894, "b": 8.721, "c": 14.535}, "sites": [["La", "8f", 0.25, 0.25, 0.25], ["La", "8g", 0.2401, 0, 0], ["Ir", "8i", 0, 0, 0.159], ["Cu", "8i", 0, 0, 0.3339], ["Cu", "16m", 0, 0.2411, 0.4171]], "relaxed_in": "r²SCAN", "starting_structure": "a calculated one from the Alexandria database"}, "ground_state": {"method": "r²SCAN", "program": "dft", "energy_above_hull_meV_per_atom": 35, "magnetic_order": "none"}, "notes_on_the_results": {"notes": ["The parameters are for atoms at rest. Velocities are for the γ ray of 73 keV. The splitting has the sign of eQVzz, for the ground level's tabulated quadrupole moment Q of +751 mb (Stone, IAEA, INDC(NDS)-0833, 2021).", "By Löwdin's projections in the DFT code, Ir's d orbitals hold 8.27 electrons, and dxy + dx²−y² − (dxz + dyz)/2 − dz² is −0.03, with z along the axis of Vzz. These counts move charge from anions to cations, so they compare only between sites with like neighbours, and to about 0.03 electron. A positive imbalance makes Vzz more positive, but uneven p orbitals, which aren't counted, often outweigh it.", "The isomer shift is against Ir metal, from the density at the nucleus by a straight line that is fitted to the measured shifts of 7 sites. So few sites make the known error itself unsure, and five of them are complex ions, which we calculated in salts of our own choice."]}, "run_times": {"this_property": ["r²SCAN single point with electric field gradients (12 atoms, 864 k-points): 92 s on 4 vCPUs (Intel Xeon).", "r²SCAN single point with electric field gradients on a coarser k-mesh as a check (12 atoms, 400 k-points): 76 s on 4 vCPUs (Intel Xeon).", "r²SCAN single point (12 atoms, 400 k-points): 19 s on 16 vCPUs (AMD EPYC).", "Together these used 16 vCPU-minutes."]}}